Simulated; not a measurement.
{"formula": "Ca3Pd3Sn", "space_group": "Cmcm", "property": "optical response and colour of a metal", "method": {"name": "r²SCAN", "program": "dft", "known_error": "In our tests on 21 metals, its reflectance near 633 nm missed the measured one by 4 percentage points in the median, but by 19 to 28 in copper, TiN and AuAl₂, and in an earlier test by 38 in VN."}, "notes": ["The spectrum is that of independent particles, without local fields or spin–orbit coupling. The free electrons' damping isn't calculated, but taken as 0.1 eV. The transitions between bands are smeared by 0.1 eV, and their lifetimes, which would smooth peaks and dips, are left out.", "A reflectance is a flat surface's at normal incidence, and the colour is that of its mirror reflection in daylight. They and ε are means over polarisations. The film is free-standing and has that mean ε, and the sunlight is AM1.5G. The sphere is far smaller than the wavelength, and a value for a range is a mean over photon energy.", "The lowest plasmon is taken as the first energy at which ε₁ rises through zero with an ε₂ under 2, or under 5 if that zero is sharp. The strongest peak of energy loss can lie far higher. Over 8 eV ε₁ often grazes zero, so the plasmon can be many eV wide, and another zero could have counted. Its energy hasn't been tested against measurement."], "values": {"unscreened_plasma_energy_of_free_electrons_eV": 3.36, "least_unscreened_plasma_energy_over_polarisations_eV": 2.36, "polarisation_of_plasmon_and_onset": "along a", "lowest_plasmon_eV": 10.92, "interband_onset_eV": null, "reflectance_percent": {"450 nm": 47, "550 nm": 47, "633 nm": 58, "650 nm": 60}, "permittivity_at_633_nm": {"ε1": -5.8, "ε2": 8.9}, "interband_ε2": {"0.5 eV": 78, "0.75 eV": 54, "1 eV": 33, "1.25 eV": 22, "1.5 eV": 17, "2 eV": 8.5, "3 eV": 6.4, "5 eV": 4.6}, "plasmonic_quality_−ε1/ε2_at_633_nm": 0.65, "colour_CIELAB": {"L*": 76, "a*": 6, "b*": 2, "C*": 6}, "sunlight_absorbed_by_an_opaque_piece_percent": 38, "daylight_through_a_10_nm_film_percent": 43, "width_of_hyperbolic_range_eV": 0.0, "absorption_of_a_small_sphere_in_water_um2_per_um3": {"400 to 700 nm": 31, "700 to 1350 nm": 6.0}, "mean_interband_ε2_from_800_to_2500_nm": 37}, "structure": {"cell": {"a": 4.363, "b": 10.694, "c": 13.974}, "sites": [["Ca", "4c", 0, 0.0125, 0.25], ["Ca", "8f", 0, 0.2924, 0.1042], ["Pd", "4c", 0, 0.7258, 0.25], ["Pd", "8f", 0, 0.419, 0.5935], ["Sn", "4a", 0, 0, 0]], "relaxed_in": "r²SCAN", "starting_structure": "a calculated one from the Alexandria database"}, "ground_state": {"method": "r²SCAN", "program": "dft", "energy_above_hull_meV_per_atom": 36, "magnetic_order": "none"}, "notes_on_the_results": {"notes": ["The free electrons' plasma energy is 3.36 eV (4.0 along a, 2.4 along b and 3.5 along c). The plasmon is given for light polarised along a, where the crystal conducts best. That polarisation's ε₁ first rises through zero at 4.01 eV, but with an ε₂ of 4.7 that is too damped to count as a plasmon. With such a loss a zero counts only if its width is under a fifth of its energy, and this one's width is 2.87 eV. The lowest zero that is sharp, or has little loss, is the plasmon at 10.92 eV.", "For light polarised along a, the ε₂ of the transitions between bands is already over 1 at 0.3 eV, the lowest energy that is looked at, so no onset is given. A clear window, in which it stays under 1 just above the plasmon, is looked for only where the plasmon lies under 5 eV.", "At 633 nm, depending on the polarisation, it reflects 56% along a, 56% along b and 62% along c, a contrast of 6 points.", "The absorption of a small sphere of it in water has no strong, clear peak between 0.5 and 5 eV, but rises to 96 μm² per μm³ by 5 eV. The sphere's plasmon needs ε₁ near −3.5 and a small ε₂.", "From 3.22 eV to 4.56 eV, ε₁ is negative for one polarisation and positive for another, and that is the widest of several such stretches. But to count as hyperbolic it has to be larger in size than ε₂ in both, and no such range is 0.05 eV wide. Within that stretch it comes nearest at 4.24 eV, where ε is 0.96 + 5.2i along a, 0.30 + 6.1i along b and −1.0 + 4.6i along c."]}, "run_times": {"this_property": ["r²SCAN single point with independent-particle optics (14 atoms, 192 k-points, 252 bands, k·p interpolation between the k-points): 3.9 min on 4 vCPUs (AMD EPYC)."]}}